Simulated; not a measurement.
{"material": "amorphous Ga₀.₉Sn₀.₁O₁.₅₅ on GaN", "family": "amorphous insulators on GaN and silicon carbide", "design": {"channel": "GaN", "host": "Ga", "guest": "Sn", "share": 0.1, "nitrogen": 0}, "what": "one periodic stack of amorphous Ga₀.₉Sn₀.₁O₁.₅₅ and GaN(0001), with two interfaces", "formula": "Ga166Sn5H18N120O88", "method": "Quenched from the melt with the learned potential PET-MAD, and partly relaxed in r²SCAN with the channel's inner planes held. The barriers use this stack's line-up, HSE06 edges for the channel, and dielectric-dependent PBE0 edges for the vibrating glass. The channel is two mirrored halves, whose backs are capped with hydrogen and face each other across a gap.", "check_against_measurements": {"summary": "Barriers for holes were compared with 18 photoemission values from three groups, mostly of simple oxides on GaN. A change of insulator within one group's values was 0.63 eV off, against 1.03 eV for predicting no change, but among the metal oxides alone it was hardly better than predicting no change. Barriers for electrons failed the same check (1.6 eV off, no better than no change), and oxynitrides, the interface's own dipole and the other properties are unchecked.", "properties": {"barrier for holes": {"bar": "missed, with an error in a change of 0.63 eV, where 0.5 was allowed and predicting no change gives 1.03", "least_change_taken_as_resolved": "0.65 eV"}}, "failed": {"barrier for electrons": "an error in a change of 1.63 eV, against a bar of 0.50 and 1.60 for predicting no change"}}, "known_limit": "Against 12 measured cases on GaN and SiC, ten of this method's conduction edges were within about 0.8 eV, as often high as low. MgO's was about 3 eV too low, and that of an oxide of Al and Ti 1.5 eV too high. So a change in the barrier for electrons between insulators was no better than predicting none.", "caveats": ["By our own rule, a cell is partly crystallised if its cations' strongest Bragg peak is over half a perfect crystal's. Glassy ones have 0.15 to 0.4 of it, and some lie between.", "The hybrid's gaps of these glasses can miss those of real films by about 2 eV either way. Silica's is 9.9 eV against a measured 8.9 (Afanas'ev and Stesmans, 2000), and MgO's barriers on GaN are 2.3 eV for holes and 0.1 for electrons, against a measured 1.2 and 2.8 (Supardan and colleagues, 2019)."], "against_photoemission": "This very pair wasn't compared. In the check's Ga₂O₃ on GaN, the insulator's conduction edge over the channel's valence edge is 0.38 eV below one group's measured value, and the barrier for holes is within 0.1 eV of one group's measured value. This design may miss by another amount.", "quench_ps": 14.1, "partly_crystallised": false, "strongest_bragg_peak_of_the_cations": 0.3, "barriers_ev": {"electrons": 0.262, "holes": 0.922}, "r2scan_gap_at_one_k_point_ev": 2.35, "largest_force_left_ev_angstrom": 0.116, "structure_from_learned_potential": {"lattice_angstrom": [[9.567, 5.524, 0.0], [-9.567, 5.524, 0.0], [0.0, 0.0, 46.77]], "sites_fractional": [["Ga", 0.0012, 0.4991, 0.6003], ["Ga", 0.161, 0.8275, 0.5999], ["Ga", 0.0031, 0.9987, 0.6012], ["Ga", 0.1668, 0.331, 0.6011], ["Ga", 0.3333, 0.6662, 0.5985], ["Ga", 0.3337, 0.164, 0.6024], ["Ga", 0.4958, 0.4978, 0.6], ["Ga", 0.6629, 0.8279, 0.5993], ["Ga", 0.5001, 0.999, 0.5988], ["Ga", 0.6638, 0.3339, 0.5981], ["Ga", 0.8286, 0.6631, 0.5978], ["Ga", 0.833, 0.1664, 0.5993], ["N", 0.1659, 0.6652, 0.5855], ["N", 0.3299, 0.9975, 0.5874], ["N", 0.1689, 0.1662, 0.5873], ["N", 0.3303, 0.4971, 0.5864], ["N", 0.4991, 0.8331, 0.5852], ["N", 0.4946, 0.3309, 0.5862], ["N", 0.6609, 0.6609, 0.5851], ["N", 0.834, 0.9979, 0.5877], ["N", 0.6668, 0.1669, 0.5855], ["N", 0.8342, 0.4977, 0.586], ["N", 0.9974, 0.8316, 0.5857], ["N", 0.0015, 0.3316, 0.5865], ["Ga", 0.1665, 0.6666, 0.5442], ["Ga", 0.3326, 0.0, 0.545], ["Ga", 0.1674, 0.1667, 0.5452], ["Ga", 0.3328, 0.4993, 0.5445], ["Ga", 0.4999, 0.8333, 0.544], ["Ga", 0.4985, 0.3328, 0.5445], ["Ga", 0.6655, 0.6657, 0.5439], ["Ga", 0.8338, 0.9995, 0.545], ["Ga", 0.6668, 0.1665, 0.5441], ["Ga", 0.834, 0.4997, 0.5442], ["Ga", 0.0001, 0.8336, 0.5443], ["Ga", 0.0007, 0.3335, 0.5447], ["N", 0.0, 0.5, 0.5307], ["N", 0.1667, 0.8333, 0.5307], ["N", 0.0, 0.0, 0.5307], ["N", 0.1667, 0.3333, 0.5307], ["N", 0.3333, 0.6667, 0.5307], ["N", 0.3333, 0.1667, 0.5307], ["N", 0.5, 0.5, 0.5307], ["N", 0.6667, 0.8333, 0.5307], ["N", 0.5, 0.0, 0.5307], ["N", 0.6667, 0.3333, 0.5307], ["N", 0.8333, 0.6667, 0.5307], ["N", 0.8333, 0.1667, 0.5307], ["Ga", 0.0, 0.5, 0.4888], ["Ga", 0.1667, 0.8333, 0.4888], ["Ga", 0.0, 0.0, 0.4888], ["Ga", 0.1667, 0.3333, 0.4888], ["Ga", 0.3333, 0.6667, 0.4888], ["Ga", 0.3333, 0.1667, 0.4888], ["Ga", 0.5, 0.5, 0.4888], ["Ga", 0.6667, 0.8333, 0.4888], ["Ga", 0.5, 0.0, 0.4888], ["Ga", 0.6667, 0.3333, 0.4888], ["Ga", 0.8333, 0.6667, 0.4888], ["Ga", 0.8333, 0.1667, 0.4888], ["N", 0.1667, 0.6667, 0.4752], ["N", 0.3333, 1.0, 0.4752], ["N", 0.1667, 0.1667, 0.4752], ["N", 0.3333, 0.5, 0.4752], ["N", 0.5, 0.8333, 0.4752], ["N", 0.5, 0.3333, 0.4752], ["N", 0.6667, 0.6667, 0.4752], ["N", 0.8333, 1.0, 0.4752], ["N", 0.6667, 0.1667, 0.4752], ["N", 0.8333, 0.5, 0.4752], ["N", 0.0, 0.8333, 0.4752], ["N", 1.0, 0.3333, 0.4752], ["Ga", 0.1667, 0.6667, 0.4333], ["Ga", 0.3333, 1.0, 0.4333], ["Ga", 0.1667, 0.1667, 0.4333], ["Ga", 0.3333, 0.5, 0.4333], ["Ga", 0.5, 0.8333, 0.4333], ["Ga", 0.5, 0.3333, 0.4333], ["Ga", 0.6667, 0.6667, 0.4333], ["Ga", 0.8333, 1.0, 0.4333], ["Ga", 0.6667, 0.1667, 0.4333], ["Ga", 0.8333, 0.5, 0.4333], ["Ga", 0.0, 0.8333, 0.4333], ["Ga", 1.0, 0.3333, 0.4333], ["N", 0.0, 0.5, 0.4196], ["N", 0.1667, 0.8333, 0.4196], ["N", 0.0, 0.0, 0.4196], ["N", 0.1667, 0.3333, 0.4196], ["N", 0.3333, 0.6667, 0.4196], ["N", 0.3333, 0.1667, 0.4196], ["N", 0.5, 0.5, 0.4196], ["N", 0.6667, 0.8333, 0.4196], ["N", 0.5, 0.0, 0.4196], ["N", 0.6667, 0.3333, 0.4196], ["N", 0.8333, 0.6667, 0.4196], ["N", 0.8333, 0.1667, 0.4196], ["Ga", 0.0, 0.5, 0.3778], ["Ga", 0.1667, 0.8333, 0.3778], ["Ga", 0.0, 0.0, 0.3778], ["Ga", 0.1667, 0.3333, 0.3778], ["Ga", 0.3333, 0.6667, 0.3778], ["Ga", 0.3333, 0.1667, 0.3778], ["Ga", 0.5, 0.5, 0.3778], ["Ga", 0.6667, 0.8333, 0.3778], ["Ga", 0.5, 0.0, 0.3778], ["Ga", 0.6667, 0.3333, 0.3778], ["Ga", 0.8333, 0.6667, 0.3778], ["Ga", 0.8333, 0.1667, 0.3778], ["N", 0.1667, 0.6667, 0.3641], ["N", 0.3333, 1.0, 0.3641], ["N", 0.1667, 0.1667, 0.3641], ["N", 0.3333, 0.5, 0.3641], ["N", 0.5, 0.8333, 0.3641], ["N", 0.5, 0.3333, 0.3641], ["N", 0.6667, 0.6667, 0.3641], ["N", 0.8333, 1.0, 0.3641], ["N", 0.6667, 0.1667, 0.3641], ["N", 0.8333, 0.5, 0.3641], ["N", 0.0, 0.8333, 0.3641], ["N", 1.0, 0.3333, 0.3641], ["H", 0.3333, 1.0, 0.3423], ["H", 0.1667, 0.1667, 0.3423], ["H", 0.3333, 0.5, 0.3423], ["H", 0.5, 0.8333, 0.3423], ["H", 0.6667, 0.6667, 0.3423], ["H", 0.6667, 0.1667, 0.3423], ["H", 0.8333, 0.5, 0.3423], ["H", 0.0, 0.8333, 0.3423], ["H", 1.0, 0.3333, 0.3423], ["Ga", 0.9964, 0.5014, 0.0009], ["Ga", 0.1637, 0.8312, 0.9994], ["Ga", 0.9971, 0.9993, 0.0015], ["Ga", 0.1643, 0.3329, 0.9998], ["Ga", 0.3359, 0.6713, 0.0006], ["Ga", 0.3349, 0.17, 0.0003], ["Ga", 0.5019, 0.5067, 0.9974], ["Ga", 0.6681, 0.8386, 0.0005], ["Ga", 0.5008, 0.0016, 0.0019], ["Ga", 0.6669, 0.335, 0.0017], ["Ga", 0.8304, 0.6637, 0.9986], ["Ga", 0.8356, 0.1685, 0.9991], ["N", 0.1666, 0.6671, 0.0136], ["N", 0.3306, 0.0006, 0.0134], ["N", 0.1674, 0.168, 0.0134], ["N", 0.3329, 0.5006, 0.0126], ["N", 0.5007, 0.8357, 0.0149], ["N", 0.4998, 0.339, 0.0133], ["N", 0.6672, 0.6697, 0.0128], ["N", 0.8335, 0.0032, 0.0147], ["N", 0.6693, 0.1688, 0.0141], ["N", 0.831, 0.5016, 0.0147], ["N", 0.9968, 0.8305, 0.0134], ["N", 0.0009, 0.3358, 0.0138], ["Ga", 0.1668, 0.6667, 0.0553], ["Ga", 0.3325, 0.9998, 0.0554], ["Ga", 0.1669, 0.167, 0.0554], ["Ga", 0.3338, 0.4999, 0.0548], ["Ga", 0.5004, 0.8335, 0.056], ["Ga", 0.5, 0.3348, 0.0552], ["Ga", 0.6669, 0.6668, 0.0548], ["Ga", 0.8331, 0.0006, 0.0558], ["Ga", 0.6679, 0.1671, 0.0556], ["Ga", 0.8332, 0.5008, 0.0559], ["Ga", 0.9992, 0.8322, 0.0552], ["Ga", 0.0001, 0.3334, 0.0553], ["N", 0.0, 0.5, 0.0692], ["N", 0.1667, 0.8333, 0.0692], ["N", 0.0, 0.0, 0.0692], ["N", 0.1667, 0.3333, 0.0692], ["N", 0.3333, 0.6667, 0.0692], ["N", 0.3333, 0.1667, 0.0692], ["N", 0.5, 0.5, 0.0692], ["N", 0.6667, 0.8333, 0.0692], ["N", 0.5, 0.0, 0.0692], ["N", 0.6667, 0.3333, 0.0692], ["N", 0.8333, 0.6667, 0.0692], ["N", 0.8333, 0.1667, 0.0692], ["Ga", 0.0, 0.5, 0.1111], ["Ga", 0.1667, 0.8333, 0.1111], ["Ga", 0.0, 0.0, 0.1111], ["Ga", 0.1667, 0.3333, 0.1111], ["Ga", 0.3333, 0.6667, 0.1111], ["Ga", 0.3333, 0.1667, 0.1111], ["Ga", 0.5, 0.5, 0.1111], ["Ga", 0.6667, 0.8333, 0.1111], ["Ga", 0.5, 0.0, 0.1111], ["Ga", 0.6667, 0.3333, 0.1111], ["Ga", 0.8333, 0.6667, 0.1111], ["Ga", 0.8333, 0.1667, 0.1111], ["N", 0.1667, 0.6667, 0.1247], ["N", 0.3333, 1.0, 0.1247], ["N", 0.1667, 0.1667, 0.1247], ["N", 0.3333, 0.5, 0.1247], ["N", 0.5, 0.8333, 0.1247], ["N", 0.5, 0.3333, 0.1247], ["N", 0.6667, 0.6667, 0.1247], ["N", 0.8333, 1.0, 0.1247], ["N", 0.6667, 0.1667, 0.1247], ["N", 0.8333, 0.5, 0.1247], ["N", 0.0, 0.8333, 0.1247], ["N", 1.0, 0.3333, 0.1247], ["Ga", 0.1667, 0.6667, 0.1666], ["Ga", 0.3333, 1.0, 0.1666], ["Ga", 0.1667, 0.1667, 0.1666], ["Ga", 0.3333, 0.5, 0.1666], ["Ga", 0.5, 0.8333, 0.1666], ["Ga", 0.5, 0.3333, 0.1666], ["Ga", 0.6667, 0.6667, 0.1666], ["Ga", 0.8333, 1.0, 0.1666], ["Ga", 0.6667, 0.1667, 0.1666], ["Ga", 0.8333, 0.5, 0.1666], ["Ga", 0.0, 0.8333, 0.1666], ["Ga", 1.0, 0.3333, 0.1666], ["N", 0.0, 0.5, 0.1803], ["N", 0.1667, 0.8333, 0.1803], ["N", 0.0, 0.0, 0.1803], ["N", 0.1667, 0.3333, 0.1803], ["N", 0.3333, 0.6667, 0.1803], ["N", 0.3333, 0.1667, 0.1803], ["N", 0.5, 0.5, 0.1803], ["N", 0.6667, 0.8333, 0.1803], ["N", 0.5, 0.0, 0.1803], ["N", 0.6667, 0.3333, 0.1803], ["N", 0.8333, 0.6667, 0.1803], ["N", 0.8333, 0.1667, 0.1803], ["Ga", 0.0, 0.5, 0.2221], ["Ga", 0.1667, 0.8333, 0.2221], ["Ga", 0.0, 0.0, 0.2221], ["Ga", 0.1667, 0.3333, 0.2221], ["Ga", 0.3333, 0.6667, 0.2221], ["Ga", 0.3333, 0.1667, 0.2221], ["Ga", 0.5, 0.5, 0.2221], ["Ga", 0.6667, 0.8333, 0.2221], ["Ga", 0.5, 0.0, 0.2221], ["Ga", 0.6667, 0.3333, 0.2221], ["Ga", 0.8333, 0.6667, 0.2221], ["Ga", 0.8333, 0.1667, 0.2221], ["N", 0.1667, 0.6667, 0.2358], ["N", 0.3333, 1.0, 0.2358], ["N", 0.1667, 0.1667, 0.2358], ["N", 0.3333, 0.5, 0.2358], ["N", 0.5, 0.8333, 0.2358], ["N", 0.5, 0.3333, 0.2358], ["N", 0.6667, 0.6667, 0.2358], ["N", 0.8333, 1.0, 0.2358], ["N", 0.6667, 0.1667, 0.2358], ["N", 0.8333, 0.5, 0.2358], ["N", 0.0, 0.8333, 0.2358], ["N", 1.0, 0.3333, 0.2358], ["H", 0.3333, 1.0, 0.2576], ["H", 0.1667, 0.1667, 0.2576], ["H", 0.3333, 0.5, 0.2576], ["H", 0.5, 0.8333, 0.2576], ["H", 0.6667, 0.6667, 0.2576], ["H", 0.6667, 0.1667, 0.2576], ["H", 0.8333, 0.5, 0.2576], ["H", 0.0, 0.8333, 0.2576], ["H", 1.0, 0.3333, 0.2576], ["O", 0.2071, 0.393, 0.7394], ["O", 0.9606, 0.9135, 0.7263], ["Ga", 0.8403, 0.0035, 0.9394], ["O", 0.3155, 0.4431, 0.8448], ["Ga", 0.1825, 0.7184, 0.93], ["Ga", 0.6487, 0.4879, 0.8671], ["O", 0.9327, 0.1423, 0.9092], ["O", 0.3462, 0.1648, 0.6441], ["O", 0.5593, 0.1543, 0.9093], ["O", 0.4704, 0.3254, 0.8694], ["Ga", 0.3554, 0.0089, 0.6679], ["Ga", 0.7999, 0.4589, 0.9392], ["Ga", 0.1796, 0.665, 0.6591], ["O", 0.3351, 0.8327, 0.6765], ["O", 0.6537, 0.3246, 0.9622], ["Ga", 0.6367, 0.4955, 0.7451], ["O", 0.8416, 0.8376, 0.9221], ["Ga", 0.0025, 0.3564, 0.9407], ["Ga", 0.3515, 0.8626, 0.7539], ["Ga", 0.1888, 0.0358, 0.7827], ["O", 0.6837, 0.2269, 0.7693], ["Ga", 0.0192, 0.8675, 0.9388], ["O", 0.1668, 0.5375, 0.9251], ["Ga", 0.7371, 0.0777, 0.7684], ["Ga", 0.8514, 0.8308, 0.7594], ["Ga", 0.6014, 0.0591, 0.7092], ["O", 0.8075, 0.789, 0.8202], ["Ga", 0.5064, 0.3425, 0.6618], ["O", 0.2581, 0.1593, 0.8167], ["O", 0.8253, 0.6004, 0.8516], ["O", 0.2508, 0.7312, 0.7862], ["O", 0.5566, 0.1875, 0.8284], ["Sn", 0.589, 0.8177, 0.8775], ["Ga", 0.1698, 0.2658, 0.8275], ["O", 0.6717, 0.8657, 0.9615], ["O", 0.3446, 0.0194, 0.7791], ["O", 0.3121, 0.0232, 0.8684], ["O", 0.6374, 0.3203, 0.6371], ["Ga", 0.7582, 0.1698, 0.9024], ["O", 0.7806, 0.9298, 0.8616], ["O", 0.0296, 0.8545, 0.7813], ["O", 0.3596, 0.6989, 0.9615], ["O", 0.4929, 0.5186, 0.7313], ["Ga", 0.5131, 0.8625, 0.9415], ["O", 0.4813, 0.3082, 0.7493], ["O", 0.4371, 0.6304, 0.7885], ["Ga", 0.3346, 0.3313, 0.7314], ["Ga", 0.834, 0.7746, 0.8595], ["Ga", 0.8645, 0.3968, 0.7651], ["O", 0.3334, 0.6628, 0.6382], ["Sn", 0.0006, 0.3316, 0.6654], ["O", 0.9998, 0.153, 0.6849], ["O", 0.8113, 0.6319, 0.9587], ["O", 0.1781, 0.1588, 0.7563], ["Ga", 0.0781, 0.2505, 0.7648], ["Ga", 0.9724, 0.8068, 0.6557], ["O", 0.1784, 0.3723, 0.7951], ["Ga", 0.2251, 0.2179, 0.938], ["O", 0.3261, 0.3155, 0.6877], ["Ga", 0.4991, 0.1593, 0.7613], ["O", 0.0525, 0.5271, 0.7562], ["O", 0.8139, 0.6683, 0.6364], ["O", 0.979, 0.1315, 0.8304], ["O", 0.7974, 0.1925, 0.8648], ["Ga", 0.777, 0.6076, 0.8092], ["O", 0.324, 0.3854, 0.9163], ["O", 0.3625, 0.7023, 0.7364], ["O", 0.8248, 0.8229, 0.6763], ["O", 0.5018, 0.01, 0.9626], ["O", 0.6564, 0.4987, 0.6818], ["Ga", 0.8242, 0.5033, 0.694], ["O", 0.1631, 0.3295, 0.959], ["O", 0.7843, 0.4702, 0.7331], ["O", 0.5194, 0.9473, 0.8633], ["O", 0.0438, 0.9949, 0.6397], ["O", 0.9904, 0.9939, 0.9625], ["O", 0.868, 0.1733, 0.9603], ["O", 0.9142, 0.2489, 0.7708], ["O", 0.5019, 0.5429, 0.958], ["O", 0.538, 0.1544, 0.6829], ["Ga", 0.0658, 0.697, 0.7739], ["O", 0.0001, 0.9323, 0.8671], ["O", 0.1587, 0.2104, 0.8687], ["Ga", 0.9606, 0.0932, 0.8715], ["O", 0.0278, 0.502, 0.6393], ["O", 0.4902, 0.6563, 0.6821], ["O", 0.8324, 0.1919, 0.6389], ["O", 0.5921, 0.4998, 0.8241], ["O", 0.7641, 0.0903, 0.7272], ["O", 0.6841, 0.004, 0.8131], ["O", 0.1325, 0.7959, 0.6391], ["Ga", 0.6764, 0.1928, 0.6548], ["Sn", 0.668, 0.6491, 0.9288], ["Ga", 0.4649, 0.5586, 0.8221], ["O", 0.3614, 0.8474, 0.9161], ["O", 0.6405, 0.9566, 0.6829], ["Ga", 0.0816, 0.8551, 0.7129], ["O", 0.6614, 0.9718, 0.9135], ["O", 0.6945, 0.8098, 0.7301], ["O", 0.1765, 0.5039, 0.6814], ["Ga", 0.6631, 0.6654, 0.6607], ["O", 0.1563, 0.0481, 0.9199], ["O", 0.8559, 0.3476, 0.918], ["Ga", 0.4329, 0.9937, 0.8905], ["O", 0.1683, 0.3193, 0.642], ["O", 0.8472, 0.9809, 0.7763], ["O", 0.6219, 0.787, 0.6369], ["O", 0.5081, 0.7339, 0.8378], ["Sn", 0.8239, 0.9661, 0.7028], ["O", 0.8944, 0.55, 0.7918], ["O", 0.8328, 0.3421, 0.6822], ["Ga", 0.5072, 0.167, 0.9458], ["Ga", 0.1452, 0.9502, 0.8866], ["Ga", 0.4001, 0.1764, 0.8411], ["Ga", 0.5112, 0.8199, 0.8025], ["Ga", 0.3397, 0.5462, 0.9366], ["O", 0.1331, 0.8077, 0.9604], ["O", 0.6962, 0.4965, 0.9108], ["O", 0.1922, 0.9982, 0.6862], ["Ga", 0.1609, 0.1442, 0.6671], ["O", 0.7315, 0.6442, 0.7704], ["O", 0.6546, 0.6649, 0.8796], ["O", 0.9633, 0.4825, 0.9624], ["O", 0.5165, 0.006, 0.6382], ["O", 0.4533, 0.0259, 0.7307], ["Ga", 0.3251, 0.3594, 0.8781], ["O", 0.3552, 0.1877, 0.96], ["O", 0.4797, 0.4822, 0.6409], ["Sn", 0.2446, 0.5545, 0.7674], ["O", 0.9836, 0.6908, 0.6874], ["O", 0.5025, 0.6982, 0.9154], ["O", 0.5373, 0.9221, 0.7704], ["Ga", 0.6527, 0.1069, 0.8407], ["Ga", 0.5106, 0.6886, 0.7227], ["Ga", 0.3297, 0.4884, 0.6662], ["O", 0.0768, 0.7823, 0.9082], ["Ga", 0.8349, 0.9682, 0.8166], ["Ga", 0.4958, 0.8243, 0.6587], ["O", 0.1642, 0.8041, 0.7396]]}, "structure_after_r2scan": {"lattice_angstrom": [[9.567, 5.524, 0.0], [-9.567, 5.524, 0.0], [0.0, 0.0, 46.77]], "sites_fractional": [["Ga", 0.002, 0.4988, 0.6003], ["Ga", 0.1608, 0.8266, 0.6], ["Ga", 0.0035, 0.9982, 0.6013], ["Ga", 0.1669, 0.3302, 0.6012], ["Ga", 0.3337, 0.6664, 0.5985], ["Ga", 0.3341, 0.1634, 0.6024], ["Ga", 0.4958, 0.4973, 0.6002], ["Ga", 0.6631, 0.8276, 0.5994], ["Ga", 0.5009, 0.9988, 0.5989], ["Ga", 0.6643, 0.3336, 0.5982], ["Ga", 0.8289, 0.663, 0.5979], ["Ga", 0.8333, 0.1663, 0.5994], ["N", 0.1661, 0.6648, 0.5855], ["N", 0.3303, 0.997, 0.5875], ["N", 0.1694, 0.1656, 0.5874], ["N", 0.3305, 0.4967, 0.5866], ["N", 0.4999, 0.833, 0.5851], ["N", 0.495, 0.3307, 0.5864], ["N", 0.6609, 0.6605, 0.5852], ["N", 0.8344, 0.9977, 0.5878], ["N", 0.6673, 0.1669, 0.5855], ["N", 0.8347, 0.4977, 0.5861], ["N", 0.9978, 0.8314, 0.5857], ["N", 0.0021, 0.3312, 0.5865], ["Ga", 0.1665, 0.6666, 0.5443], ["Ga", 0.3326, 0.9999, 0.5451], ["Ga", 0.1674, 0.1667, 0.5452], ["Ga", 0.3328, 0.4992, 0.5447], ["Ga", 0.5, 0.8334, 0.544], ["Ga", 0.4985, 0.3328, 0.5446], ["Ga", 0.6654, 0.6656, 0.544], ["Ga", 0.8339, 0.9996, 0.5451], ["Ga", 0.6669, 0.1666, 0.5441], ["Ga", 0.8341, 0.4998, 0.5444], ["Ga", 0.0001, 0.8336, 0.5444], ["Ga", 0.0009, 0.3335, 0.5447], ["N", 0.0, 0.5, 0.5307], ["N", 0.1667, 0.8333, 0.5307], ["N", 0.0, 0.0, 0.5307], ["N", 0.1667, 0.3333, 0.5307], ["N", 0.3333, 0.6667, 0.5307], ["N", 0.3333, 0.1667, 0.5307], ["N", 0.5, 0.5, 0.5307], ["N", 0.6667, 0.8333, 0.5307], ["N", 0.5, 0.0, 0.5307], ["N", 0.6667, 0.3333, 0.5307], ["N", 0.8333, 0.6667, 0.5307], ["N", 0.8333, 0.1667, 0.5307], ["Ga", 0.0, 0.5, 0.4888], ["Ga", 0.1667, 0.8333, 0.4888], ["Ga", 0.0, 0.0, 0.4888], ["Ga", 0.1667, 0.3333, 0.4888], ["Ga", 0.3333, 0.6667, 0.4888], ["Ga", 0.3333, 0.1667, 0.4888], ["Ga", 0.5, 0.5, 0.4888], ["Ga", 0.6667, 0.8333, 0.4888], ["Ga", 0.5, 0.0, 0.4888], ["Ga", 0.6667, 0.3333, 0.4888], ["Ga", 0.8333, 0.6667, 0.4888], ["Ga", 0.8333, 0.1667, 0.4888], ["N", 0.1667, 0.6667, 0.4752], ["N", 0.3333, 1.0, 0.4752], ["N", 0.1667, 0.1667, 0.4752], ["N", 0.3333, 0.5, 0.4752], ["N", 0.5, 0.8333, 0.4752], ["N", 0.5, 0.3333, 0.4752], ["N", 0.6667, 0.6667, 0.4752], ["N", 0.8333, 1.0, 0.4752], ["N", 0.6667, 0.1667, 0.4752], ["N", 0.8333, 0.5, 0.4752], ["N", 0.0, 0.8333, 0.4752], ["N", 1.0, 0.3333, 0.4752], ["Ga", 0.1667, 0.6667, 0.4333], ["Ga", 0.3333, 1.0, 0.4333], ["Ga", 0.1667, 0.1667, 0.4333], ["Ga", 0.3333, 0.5, 0.4333], ["Ga", 0.5, 0.8333, 0.4333], ["Ga", 0.5, 0.3333, 0.4333], ["Ga", 0.6667, 0.6667, 0.4333], ["Ga", 0.8333, 1.0, 0.4333], ["Ga", 0.6667, 0.1667, 0.4333], ["Ga", 0.8333, 0.5, 0.4333], ["Ga", 0.0, 0.8333, 0.4333], ["Ga", 1.0, 0.3333, 0.4333], ["N", 0.0, 0.5, 0.4196], ["N", 0.1667, 0.8333, 0.4196], ["N", 0.0, 0.0, 0.4196], ["N", 0.1667, 0.3333, 0.4196], ["N", 0.3333, 0.6667, 0.4196], ["N", 0.3333, 0.1667, 0.4196], ["N", 0.5, 0.5, 0.4196], ["N", 0.6667, 0.8333, 0.4196], ["N", 0.5, 0.0, 0.4196], ["N", 0.6667, 0.3333, 0.4196], ["N", 0.8333, 0.6667, 0.4196], ["N", 0.8333, 0.1667, 0.4196], ["Ga", 0.0, 0.5, 0.3778], ["Ga", 0.1667, 0.8333, 0.3778], ["Ga", 0.0, 0.0, 0.3778], ["Ga", 0.1667, 0.3333, 0.3778], ["Ga", 0.3333, 0.6667, 0.3778], ["Ga", 0.3333, 0.1667, 0.3778], ["Ga", 0.5, 0.5, 0.3778], ["Ga", 0.6667, 0.8333, 0.3778], ["Ga", 0.5, 0.0, 0.3778], ["Ga", 0.6667, 0.3333, 0.3778], ["Ga", 0.8333, 0.6667, 0.3778], ["Ga", 0.8333, 0.1667, 0.3778], ["N", 0.1667, 0.6667, 0.3641], ["N", 0.3333, 1.0, 0.3641], ["N", 0.1667, 0.1667, 0.3641], ["N", 0.3333, 0.5, 0.3641], ["N", 0.5, 0.8333, 0.3641], ["N", 0.5, 0.3333, 0.3641], ["N", 0.6667, 0.6667, 0.3641], ["N", 0.8333, 1.0, 0.3641], ["N", 0.6667, 0.1667, 0.3641], ["N", 0.8333, 0.5, 0.3641], ["N", 0.0, 0.8333, 0.3641], ["N", 1.0, 0.3333, 0.3641], ["H", 0.3333, 1.0, 0.3423], ["H", 0.1667, 0.1667, 0.3423], ["H", 0.3333, 0.5, 0.3423], ["H", 0.5, 0.8333, 0.3423], ["H", 0.6667, 0.6667, 0.3423], ["H", 0.6667, 0.1667, 0.3423], ["H", 0.8333, 0.5, 0.3423], ["H", 0.0, 0.8333, 0.3423], ["H", 1.0, 0.3333, 0.3423], ["Ga", 0.9979, 0.5023, 0.0009], ["Ga", 0.1654, 0.832, 0.9995], ["Ga", 0.9978, 0.9994, 0.0014], ["Ga", 0.1659, 0.3331, 0.9997], ["Ga", 0.3373, 0.6718, 0.0006], ["Ga", 0.3363, 0.1705, 0.0002], ["Ga", 0.5036, 0.5076, 0.9975], ["Ga", 0.6696, 0.8398, 0.0005], ["Ga", 0.5022, 0.0022, 0.0019], ["Ga", 0.6684, 0.336, 0.0016], ["Ga", 0.8324, 0.6653, 0.9986], ["Ga", 0.8375, 0.1694, 0.9989], ["N", 0.1682, 0.6677, 0.0136], ["N", 0.3323, 0.0015, 0.0134], ["N", 0.1685, 0.168, 0.0132], ["N", 0.3345, 0.5011, 0.0125], ["N", 0.5022, 0.8364, 0.0148], ["N", 0.5012, 0.3397, 0.0133], ["N", 0.669, 0.6709, 0.0128], ["N", 0.8348, 0.0042, 0.0147], ["N", 0.671, 0.1698, 0.014], ["N", 0.8325, 0.5027, 0.0145], ["N", 0.9986, 0.8313, 0.0135], ["N", 0.0027, 0.3367, 0.0136], ["Ga", 0.167, 0.6669, 0.0553], ["Ga", 0.3327, 1.0, 0.0553], ["Ga", 0.167, 0.167, 0.0553], ["Ga", 0.3338, 0.5, 0.0548], ["Ga", 0.5005, 0.8337, 0.056], ["Ga", 0.5001, 0.3349, 0.0552], ["Ga", 0.6672, 0.6671, 0.0548], ["Ga", 0.8332, 0.0008, 0.0557], ["Ga", 0.6681, 0.1672, 0.0555], ["Ga", 0.8333, 0.5009, 0.0558], ["Ga", 0.9993, 0.8323, 0.0552], ["Ga", 0.0002, 0.3334, 0.0553], ["N", 0.0, 0.5, 0.0692], ["N", 0.1667, 0.8333, 0.0692], ["N", 0.0, 0.0, 0.0692], ["N", 0.1667, 0.3333, 0.0692], ["N", 0.3333, 0.6667, 0.0692], ["N", 0.3333, 0.1667, 0.0692], ["N", 0.5, 0.5, 0.0692], ["N", 0.6667, 0.8333, 0.0692], ["N", 0.5, 0.0, 0.0692], ["N", 0.6667, 0.3333, 0.0692], ["N", 0.8333, 0.6667, 0.0692], ["N", 0.8333, 0.1667, 0.0692], ["Ga", 0.0, 0.5, 0.1111], ["Ga", 0.1667, 0.8333, 0.1111], ["Ga", 0.0, 0.0, 0.1111], ["Ga", 0.1667, 0.3333, 0.1111], ["Ga", 0.3333, 0.6667, 0.1111], ["Ga", 0.3333, 0.1667, 0.1111], ["Ga", 0.5, 0.5, 0.1111], ["Ga", 0.6667, 0.8333, 0.1111], ["Ga", 0.5, 0.0, 0.1111], ["Ga", 0.6667, 0.3333, 0.1111], ["Ga", 0.8333, 0.6667, 0.1111], ["Ga", 0.8333, 0.1667, 0.1111], ["N", 0.1667, 0.6667, 0.1247], ["N", 0.3333, 1.0, 0.1247], ["N", 0.1667, 0.1667, 0.1247], ["N", 0.3333, 0.5, 0.1247], ["N", 0.5, 0.8333, 0.1247], ["N", 0.5, 0.3333, 0.1247], ["N", 0.6667, 0.6667, 0.1247], ["N", 0.8333, 1.0, 0.1247], ["N", 0.6667, 0.1667, 0.1247], ["N", 0.8333, 0.5, 0.1247], ["N", 0.0, 0.8333, 0.1247], ["N", 1.0, 0.3333, 0.1247], ["Ga", 0.1667, 0.6667, 0.1666], ["Ga", 0.3333, 1.0, 0.1666], ["Ga", 0.1667, 0.1667, 0.1666], ["Ga", 0.3333, 0.5, 0.1666], ["Ga", 0.5, 0.8333, 0.1666], ["Ga", 0.5, 0.3333, 0.1666], ["Ga", 0.6667, 0.6667, 0.1666], ["Ga", 0.8333, 1.0, 0.1666], ["Ga", 0.6667, 0.1667, 0.1666], ["Ga", 0.8333, 0.5, 0.1666], ["Ga", 0.0, 0.8333, 0.1666], ["Ga", 1.0, 0.3333, 0.1666], ["N", 0.0, 0.5, 0.1803], ["N", 0.1667, 0.8333, 0.1803], ["N", 0.0, 0.0, 0.1803], ["N", 0.1667, 0.3333, 0.1803], ["N", 0.3333, 0.6667, 0.1803], ["N", 0.3333, 0.1667, 0.1803], ["N", 0.5, 0.5, 0.1803], ["N", 0.6667, 0.8333, 0.1803], ["N", 0.5, 0.0, 0.1803], ["N", 0.6667, 0.3333, 0.1803], ["N", 0.8333, 0.6667, 0.1803], ["N", 0.8333, 0.1667, 0.1803], ["Ga", 0.0, 0.5, 0.2221], ["Ga", 0.1667, 0.8333, 0.2221], ["Ga", 0.0, 0.0, 0.2221], ["Ga", 0.1667, 0.3333, 0.2221], ["Ga", 0.3333, 0.6667, 0.2221], ["Ga", 0.3333, 0.1667, 0.2221], ["Ga", 0.5, 0.5, 0.2221], ["Ga", 0.6667, 0.8333, 0.2221], ["Ga", 0.5, 0.0, 0.2221], ["Ga", 0.6667, 0.3333, 0.2221], ["Ga", 0.8333, 0.6667, 0.2221], ["Ga", 0.8333, 0.1667, 0.2221], ["N", 0.1667, 0.6667, 0.2358], ["N", 0.3333, 1.0, 0.2358], ["N", 0.1667, 0.1667, 0.2358], ["N", 0.3333, 0.5, 0.2358], ["N", 0.5, 0.8333, 0.2358], ["N", 0.5, 0.3333, 0.2358], ["N", 0.6667, 0.6667, 0.2358], ["N", 0.8333, 1.0, 0.2358], ["N", 0.6667, 0.1667, 0.2358], ["N", 0.8333, 0.5, 0.2358], ["N", 0.0, 0.8333, 0.2358], ["N", 1.0, 0.3333, 0.2358], ["H", 0.3333, 1.0, 0.2576], ["H", 0.1667, 0.1667, 0.2576], ["H", 0.3333, 0.5, 0.2576], ["H", 0.5, 0.8333, 0.2576], ["H", 0.6667, 0.6667, 0.2576], ["H", 0.6667, 0.1667, 0.2576], ["H", 0.8333, 0.5, 0.2576], ["H", 0.0, 0.8333, 0.2576], ["H", 1.0, 0.3333, 0.2576], ["O", 0.2097, 0.3951, 0.7396], ["O", 0.9613, 0.9154, 0.7264], ["Ga", 0.8411, 0.0042, 0.9389], ["O", 0.3197, 0.4433, 0.8451], ["Ga", 0.184, 0.7174, 0.9303], ["Ga", 0.6524, 0.4884, 0.8668], ["O", 0.9344, 0.1426, 0.9082], ["O", 0.3459, 0.1641, 0.6441], ["O", 0.5602, 0.1551, 0.9094], ["O", 0.4764, 0.3243, 0.8687], ["Ga", 0.3555, 0.0101, 0.6687], ["Ga", 0.8035, 0.4594, 0.9388], ["Ga", 0.1822, 0.6659, 0.6588], ["O", 0.3355, 0.8342, 0.6765], ["O", 0.6573, 0.3266, 0.9621], ["Ga", 0.6378, 0.496, 0.7456], ["O", 0.8418, 0.8378, 0.9212], ["Ga", 0.0056, 0.3577, 0.9406], ["Ga", 0.3531, 0.865, 0.7539], ["Ga", 0.1885, 0.0355, 0.7825], ["O", 0.6866, 0.2278, 0.7692], ["Ga", 0.0156, 0.862, 0.9393], ["O", 0.17, 0.5368, 0.9253], ["Ga", 0.7404, 0.0793, 0.7689], ["Ga", 0.8532, 0.8328, 0.7597], ["Ga", 0.6049, 0.063, 0.7098], ["O", 0.8119, 0.7917, 0.8205], ["Ga", 0.5083, 0.3414, 0.6619], ["O", 0.2562, 0.1579, 0.8163], ["O", 0.8284, 0.6006, 0.8515], ["O", 0.2508, 0.7319, 0.7859], ["O", 0.5424, 0.1728, 0.8249], ["Sn", 0.5938, 0.8198, 0.8773], ["Ga", 0.1728, 0.2681, 0.8277], ["O", 0.6732, 0.8671, 0.9615], ["O", 0.3426, 0.0171, 0.7785], ["O", 0.3141, 0.0231, 0.869], ["O", 0.6377, 0.3188, 0.6371], ["Ga", 0.7624, 0.1724, 0.9012], ["O", 0.7861, 0.9334, 0.8619], ["O", 0.0297, 0.8543, 0.7809], ["O", 0.3631, 0.6988, 0.9615], ["O", 0.495, 0.5192, 0.7311], ["Ga", 0.5154, 0.8633, 0.9414], ["O", 0.4829, 0.3096, 0.7505], ["O", 0.4385, 0.6308, 0.7885], ["Ga", 0.3369, 0.3323, 0.7323], ["Ga", 0.8369, 0.7739, 0.8595], ["Ga", 0.8669, 0.3972, 0.7655], ["O", 0.3351, 0.6689, 0.6379], ["Sn", 0.0015, 0.3318, 0.6656], ["O", 0.9995, 0.1526, 0.6846], ["O", 0.8179, 0.638, 0.9584], ["O", 0.18, 0.1606, 0.7563], ["Ga", 0.081, 0.2529, 0.765], ["Ga", 0.971, 0.8057, 0.656], ["O", 0.1807, 0.3747, 0.7954], ["Ga", 0.2294, 0.2185, 0.9377], ["O", 0.3273, 0.3165, 0.6878], ["Ga", 0.5008, 0.1605, 0.7627], ["O", 0.0536, 0.5273, 0.756], ["O", 0.8129, 0.6696, 0.6364], ["O", 0.9825, 0.1352, 0.8318], ["O", 0.7864, 0.2052, 0.8637], ["Ga", 0.7803, 0.6103, 0.809], ["O", 0.329, 0.3863, 0.9161], ["O", 0.3639, 0.7038, 0.7365], ["O", 0.8234, 0.8233, 0.6764], ["O", 0.5048, 0.011, 0.9626], ["O", 0.6575, 0.4982, 0.6815], ["Ga", 0.8242, 0.5033, 0.6943], ["O", 0.1662, 0.3282, 0.9589], ["O", 0.7852, 0.4712, 0.7332], ["O", 0.5205, 0.9457, 0.8634], ["O", 0.0429, 0.9935, 0.6399], ["O", 0.9849, 0.9877, 0.9626], ["O", 0.8723, 0.1745, 0.9601], ["O", 0.9172, 0.2503, 0.7712], ["O", 0.5055, 0.5434, 0.9579], ["O", 0.5379, 0.1564, 0.6829], ["Ga", 0.067, 0.6974, 0.7736], ["O", 0.0049, 0.929, 0.8672], ["O", 0.1688, 0.2073, 0.869], ["Ga", 0.9727, 0.0884, 0.8722], ["O", 0.0305, 0.5014, 0.6392], ["O", 0.4904, 0.6565, 0.6821], ["O", 0.8339, 0.1934, 0.6389], ["O", 0.5954, 0.501, 0.8237], ["O", 0.7676, 0.0925, 0.7274], ["O", 0.6869, 0.0053, 0.8131], ["O", 0.1298, 0.793, 0.639], ["Ga", 0.6762, 0.1908, 0.6548], ["Sn", 0.6706, 0.6494, 0.9288], ["Ga", 0.4678, 0.559, 0.822], ["O", 0.3627, 0.8469, 0.9163], ["O", 0.641, 0.9594, 0.6831], ["Ga", 0.0811, 0.8555, 0.7131], ["O", 0.6647, 0.9739, 0.9134], ["O", 0.6948, 0.8118, 0.7304], ["O", 0.179, 0.5034, 0.6812], ["Ga", 0.6623, 0.6652, 0.6609], ["O", 0.1547, 0.0465, 0.9204], ["O", 0.8593, 0.3476, 0.9179], ["Ga", 0.4357, 0.9936, 0.8908], ["O", 0.1675, 0.3166, 0.6421], ["O", 0.8509, 0.9832, 0.7769], ["O", 0.6221, 0.7873, 0.6371], ["O", 0.5147, 0.7354, 0.8377], ["Sn", 0.8241, 0.967, 0.703], ["O", 0.896, 0.5511, 0.7917], ["O", 0.834, 0.3429, 0.6823], ["Ga", 0.5108, 0.1683, 0.9458], ["Ga", 0.1482, 0.947, 0.8876], ["Ga", 0.3961, 0.1713, 0.8409], ["Ga", 0.5163, 0.8204, 0.8023], ["Ga", 0.3438, 0.547, 0.9364], ["O", 0.1356, 0.808, 0.9606], ["O", 0.7001, 0.498, 0.9108], ["O", 0.1919, 0.9989, 0.6864], ["Ga", 0.1606, 0.1439, 0.6668], ["O", 0.7329, 0.6464, 0.7705], ["O", 0.6563, 0.6643, 0.8793], ["O", 0.966, 0.484, 0.9622], ["O", 0.5196, 0.0067, 0.6381], ["O", 0.4567, 0.0298, 0.7311], ["Ga", 0.3328, 0.3595, 0.878], ["O", 0.3581, 0.1881, 0.9599], ["O", 0.4799, 0.4809, 0.6411], ["Sn", 0.246, 0.5564, 0.7674], ["O", 0.9817, 0.6914, 0.6877], ["O", 0.5056, 0.699, 0.9153], ["O", 0.5396, 0.9225, 0.7704], ["Ga", 0.647, 0.1062, 0.8397], ["Ga", 0.5115, 0.6892, 0.7229], ["Ga", 0.3314, 0.4839, 0.6674], ["O", 0.0763, 0.7787, 0.9086], ["Ga", 0.8385, 0.9718, 0.8174], ["Ga", 0.4966, 0.8253, 0.6588], ["O", 0.1651, 0.8041, 0.7392]]}, "definitions": "The barrier for holes is the channel's valence edge less the insulator's, and that for electrons is the insulator's conduction edge less the channel's. By our own rule, the glass's valence edge passes over one filled level for every 20 anions, which in oxides usually puts it 0.2 to 0.7 eV under the highest, and with nitrogen can put it further. Its conduction edge passes over up to as many empty levels that are spread over fewer than ten atoms.", "run_times": ["r²SCAN and HSE06 on the channel's crystal (4 atoms): 11 s on 16 vCPUs (Intel Xeon).", "melt, quench and vibrations of the glass with PET-MAD, 6 runs (125 atoms): 1,411 to 2,891 s each on 4 vCPUs (AMD EPYC, Intel Xeon).", "r²SCAN relaxation of the glass in the DFT code, 6 runs (125 atoms): 175 to 700 s each on 16 vCPUs (Intel Xeon).", "levels of the glass in the DFT code, once with HSE06 and twice with dielectric-dependent PBE0, 6 runs (125 atoms): 685 to 1,066 s each on 16 vCPUs (Intel Xeon).", "melt and quench of the insulator on the channel with PET-MAD, 10 runs (307 atoms): 1,466 to 2,590 s each on 16 vCPUs (AMD EPYC).", "r²SCAN relaxation of the stack in the DFT code, 10 runs (397 atoms): 302 to 937 s each on 16 vCPUs (AMD EPYC, Intel Xeon)."]}